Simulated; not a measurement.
{"title": "On CuCl₂(001), one Cu atom takes 1 TMEDA", "sort": "ligand addition", "process": "A model of a step in thermal atomic layer etching. Materials and reagents are varied systematically, so this pair needn't be a known or workable etch.", "surface": "CuCl₂(001). The reacting atom is one of the top Cu atoms, chosen for its low coordination. It starts with 4 Cl as neighbours, of which no Cl is terminal.", "notation": "Each energy is that of its equation's right side less the left, so it's negative where energy is released. What isn't in square brackets is a gas. TMEDA is tetramethylethylenediamine.", "series": [{"series": "On chlorides, heavier halides and chlorinated surfaces, a metal atom takes 1 TMEDA", "what_changes": "the surface", "here": "CuCl₂(001)"}, {"series": "On CuCl₂(001), one Cu atom takes 1 of a neutral base", "what_changes": "the ligand", "here": "TMEDA"}], "method": {"slab": "The slab was cut from the crystal, at r²SCAN+rVV10's lattice, as a stoichiometric and nonpolar one whose ending the learned potential PET-MAD chose. Both its sides were relaxed in r²SCAN+rVV10 before its lowest atoms were held. Its ions start in high spin, all parallel. The searches for lower electronic states keep that order, and no Hubbard U is used. For this record DFT relaxed all but the 30 held atoms of the slab's 90 (Cu₃₀Cl₆₀), in a periodic cell of 13.04 by 13.04 Å at 101° (1.67 nm²) that is 27.5 Å high.", "dft": "Plane-wave PAW DFT in our DFT code, with a cutoff of 570 eV (around which the plane waves fade out), the Γ point alone, Gaussian smearing of 0.02 eV and a dipole correction. Each gas is one molecule in a box, at the same cutoff. Structures were converged on r²SCAN+rVV10's own forces, to 0.03 eV/Å unless a doubt says otherwise, by our optimiser, in which a learned potential only chooses the next point. Each energy is then a single point with a search for lower electronic states, magnetic ones included. The values in HSE06-D3(BJ), rev-vdW-DF2 and RPBE are such single points on r²SCAN+rVV10's structures, and not those methods' own minima or saddles. RPBE has no dispersion term, so can put a state that dispersion binds, as it does a large adsorbed molecule, far too high.", "search": "Each changed surface was searched with the potential PET-MAD-S 1.6, learned from r²SCAN without spin, with D3(BJ) added, in 240 to 480 relaxations from random starts, short hot dynamics, ligands placed anew and hops of anions. The lowest forms were then annealed and ranked again by a second learned potential, for further starts. Only forms in which every ligand is whole and bonded to the reacting atom, and no other metal atom has moved by over 1.6 Å, were counted. Those counts include a deeper search, from new starts and with more moves of anions, for the surface without its Cu atom and 2 Cl. The vacancy was also searched without the limit on moves, which gained 0.1 eV at most. Molecules' shapes and spins were searched with the learned potential OrbMol-v2. DFT relaxed the lowest one or few of each, and its own lowest is given. A lower form may exist.", "crystal": "The bulk crystal is CuCl₂ in the space group C2/m, relaxed in r²SCAN+rVV10, with a 7×7×4 mesh of k-points. It starts as a ferromagnet, and its largest moment in μB ends at 0.7 in HSE06-D3(BJ), 0.5 in RPBE, 0.5 in rev-vdW-DF2 and 0.6 in r²SCAN+rVV10."}, "known_errors": ["This sort of step hasn't been checked against measurements on surfaces.", "A search with twice the effort and another seed led DFT to a form of one of the changed surfaces over 0.1 eV lower in 11 of 46 repeated cases (by up to 1.33 eV). Those repeats were made without any deeper search. On halides, slabs with 1.5 to 2.1 times the atoms changed 12 cases' energies by 0.076 eV on average (2.1% of their mean size), and by at most 0.22. VASP, on the same structures and where it found the same total moments, changed 26 cases' energies by 0.035 eV on average (1.3% of their mean size), and by at most 0.18. A finer k-mesh changed 24 cases' energies by 0.007 eV on average (0.2% of their mean size), and by at most 0.08.", "With two or more ligands on the atom, one search alone can miss a far lower form. ", "Molecules and crystals passed our check of the changes between like cases, against measured or tabulated enthalpies, which include the vibrations that these energies lack. r²SCAN+rVV10's mean errors, with their shares of the enthalpies' mean size, were 0.17 eV (5%) for 19 sublimations of halides, 0.10 eV (9%) for 13 gaseous dimers and adducts, 0.31 eV (33%) for 9 gas reactions that each exchange two to four F for Cl (half of it from InF₃ alone) and 0.33 eV (35%) for 4 reactions that form gaseous acetylacetonates. In the first two groups its values mostly lie above the enthalpies. On r²SCAN+rVV10's structures the four shares were 4, 8, 50 and 52% in HSE06-D3(BJ); 11, 10, 39 and 46% in rev-vdW-DF2; 43, 42, 41 and 53% in RPBE; 4, 5, 35 and 24% in ωB97M-V.", "Energies are electronic ones, extrapolated to no smearing, with no zero-point, thermal or entropy terms and no spin–orbit coupling. They hold for this slab and coverage, and the slab's size wasn't varied for this case.", "These are differences between minima. No barrier was calculated, nor any decomposition of the ligands, and each gas is the one written molecule, though some would condense or form larger ones."], "values": [{"quantity": "energy to take up the last ligand", "definition": "[the starting surface] + TMEDA → [the surface with 1 TMEDA on its Cu atom]", "eV": {"r²SCAN+rVV10": -0.8, "HSE06-D3(BJ)": -0.68, "rev-vdW-DF2": -1.22, "RPBE": 0.34}, "agreement": "The 3 methods with dispersion agree on the sign, and span 0.54 eV, or 67% of r²SCAN+rVV10's value. RPBE, without dispersion, has the opposite sign to r²SCAN+rVV10."}, {"quantity": "energy for the atom to leave with its ligands", "definition": "[the surface with 1 TMEDA on its Cu atom] → [the surface without its Cu atom and 2 Cl] + CuCl₂(TMEDA)", "eV": {"r²SCAN+rVV10": 2.34, "HSE06-D3(BJ)": 2.45, "rev-vdW-DF2": 2.36, "RPBE": -0.03}, "agreement": "The 3 methods with dispersion agree on the sign, and span 0.11 eV, or 5% of r²SCAN+rVV10's value."}, {"quantity": "energy for the atom to leave as its plain halide", "definition": "[the starting surface] → [the surface without its Cu atom and 2 Cl] + CuCl₂", "eV": {"r²SCAN+rVV10": 3.57, "HSE06-D3(BJ)": 3.71, "rev-vdW-DF2": 2.79, "RPBE": 1.26}, "agreement": "The 3 methods with dispersion agree on the sign, and span 0.92 eV, or 26% of r²SCAN+rVV10's value. RPBE, without dispersion, has the same sign as r²SCAN+rVV10."}, {"quantity": "energy of the whole removal from this site", "definition": "[the starting surface] + TMEDA → [the surface without its Cu atom and 2 Cl] + CuCl₂(TMEDA)", "eV": {"r²SCAN+rVV10": 1.54, "HSE06-D3(BJ)": 1.77, "rev-vdW-DF2": 1.14, "RPBE": 0.31}, "agreement": "The 3 methods with dispersion agree on the sign, and span 0.63 eV, or 41% of r²SCAN+rVV10's value. RPBE, without dispersion, has the same sign as r²SCAN+rVV10."}, {"quantity": "energy of the whole removal from the bulk crystal", "definition": "[one Cu atom's share of the bulk crystal] + TMEDA → CuCl₂(TMEDA)", "eV": {"r²SCAN+rVV10": -0.01, "HSE06-D3(BJ)": 0.17, "rev-vdW-DF2": -0.09, "RPBE": -0.42}, "agreement": "The 3 methods with dispersion disagree on the sign, and span 0.26 eV."}], "notes": ["In 4 of the slabs the program warned of a lower magnetic state than the order that is kept.", "In the search for the surface with 1 TMEDA on its Cu atom, the learned potential met a form 0.29 eV below its own lowest, in which a ligand was no longer bonded to the reacting atom, and which DFT didn't calculate. That form was passed over, so the state may be metastable.", "With 1 TMEDA, the Cu atom has moved 2.6 Å from its site, and is already partly removed.", "In RPBE and rev-vdW-DF2 a slab has next to no gap where r²SCAN+rVV10 gives it one, so those values are less sure.", "HSE06-D3(BJ)'s values are less sure, since the program warned of the surface with 1 TMEDA on its Cu atom and the surface without its Cu atom and 2 Cl (changed order, lower energy magnetic state).", "rev-vdW-DF2's values are less sure, since the program warned of the starting surface, the surface with 1 TMEDA on its Cu atom, the surface without its Cu atom and 2 Cl and CuCl₂ (lower energy magnetic state, changed order, unconfirmed state, fractionally occupied shell).", "RPBE's values are less sure, since the program warned of the starting surface, the surface with 1 TMEDA on its Cu atom, the surface without its Cu atom and 2 Cl and CuCl₂ (lower energy magnetic state, changed order, changed orbitals)."], "states": {"about": "All of these are r²SCAN+rVV10's, unless a key names another method. An atom's number is its place in the cell, and a bonded neighbour is any atom within about 1.3 times the sum of the covalent radii. Atoms' moments are Hirshfeld's. A slab's gap and edges are those of the whole thin slab at its k-points, surface states and underside included, so they aren't the material's own. Where a molecule has no bound empty level, its LUMO is a state of its box. The dipole is the whole cell's, and is positive where its positive end is on top. Numbers differ from state to state. Positions are those of the reacting atom, its ligands and their bonded neighbours, or of the atoms around a vacancy, with the vacuum along +z.", "each": [{"state": "the starting surface", "formula": "Cu₃₀Cl₆₀", "bonded_neighbours_Å": {"Cu22": "Cl46 2.28, Cl54 2.28, Cl73 2.28, Cl81 2.28"}, "bonds_that_tie_it_to_the_surface_Å": {"Cu22": [2.28, 2.28, 2.28, 2.28]}, "bader_charges_e": {"Cu22": 1.01}, "moments_muB": {"cell": 30.0, "Cu22": 0.58, "sizes on the other Cu": "0.58 to 0.58"}, "gap_eV": {"r²SCAN+rVV10": 0.87, "HSE06-D3(BJ)": 2.53}, "band_edges_from_the_vacuum_eV": {"r²SCAN+rVV10": {"highest_filled": -7.12, "lowest_empty": -6.25}, "HSE06-D3(BJ)": {"highest_filled": -7.99, "lowest_empty": -5.46}}, "dipole_e_Å": 0.0, "positions_Å": "Cu22 5.84 7.99 13.11; Cl46 7.50 8.77 11.75; Cl54 5.40 6.21 11.75; Cl73 6.27 9.77 14.47; Cl81 4.18 7.21 14.47"}, {"state": "the surface with 1 TMEDA on its Cu atom", "formula": "Cu₃₀C₆H₁₆N₂Cl₆₀", "other_starts_relaxed_by_dft_lie_higher_by_eV": [0.04, 0.36, 0.36], "bonded_neighbours_Å": {"Cu22": "N96 2.11, N91 2.12, Cl73 2.31, Cl81 2.33, Cl55 2.58"}, "bonds_that_tie_it_to_the_surface_Å": {"Cu22": [2.31, 2.33, 2.58]}, "ligands'_bonds_to_metal_atoms_Å": ["TMEDA: N91–Cu22 2.12, N96–Cu22 2.11"], "rise_from_its_starting_place_Å": 2.63, "bader_charges_e": {"Cu22": 1.0, "N91": -1.03, "N96": -1.03, "sum over the ligands": 0.4}, "moments_muB": {"cell": 30.0, "Cu22": 0.57, "sizes on the other Cu": "0.57 to 0.60"}, "gap_eV": {"r²SCAN+rVV10": 0.52, "HSE06-D3(BJ)": 2.15}, "band_edges_from_the_vacuum_eV": {"r²SCAN+rVV10": {"highest_filled": -4.85, "lowest_empty": -4.33}, "HSE06-D3(BJ)": {"highest_filled": -5.68, "lowest_empty": -3.53}}, "dipole_e_Å": 2.09, "positions_Å": "Cu22 5.95 7.92 15.74; Cl55 7.66 6.45 14.50; Cl73 6.16 9.91 14.58; Cl81 4.20 7.33 14.33; N91 7.27 8.54 17.28; C92 8.38 7.57 17.41; C93 7.85 9.90 17.18; C94 6.41 8.51 18.49; C95 5.65 7.21 18.55; N96 4.85 7.05 17.32; C97 4.53 5.62 17.14; C98 3.59 7.82 17.43; H99 9.07 7.71 16.59; H100 8.91 7.75 18.36; H101 8.02 6.55 17.38; H102 8.48 9.97 16.30; H103 8.45 10.10 18.08; H104 7.05 10.64 17.09; H105 5.73 9.36 18.43; H106 7.03 8.64 19.39; H107 5.00 7.18 19.43; H108 6.34 6.37 18.62; H109 3.91 5.49 16.26; H110 5.46 5.05 17.00; H111 4.00 5.24 18.02; H112 3.04 7.49 18.32; H113 3.80 8.88 17.51; H114 2.98 7.65 16.55"}, {"state": "TMEDA", "formula": "C₆H₁₆N₂", "bader_charges_e": {"N6": -1.03}}, {"state": "the surface without its Cu atom and 2 Cl", "formula": "Cu₂₉Cl₅₈", "other_starts_relaxed_by_dft_lie_higher_by_eV": [0.18, 0.59], "bonded_neighbours_Å": {"Cl53": "Cu24 2.13, Cu10 2.65", "Cl45": "Cu18 2.13, Cu6 2.65", "Cu24": "Cl53 2.13, Cl84 2.23, Cl61 2.26, Cl81 2.55", "Cu18": "Cl45 2.13, Cl69 2.23, Cl39 2.26, Cl70 2.55", "Cu10": "Cl54 2.27, Cl51 2.28, Cl62 2.29, Cl59 2.32, Cl53 2.65", "Cu6": "Cl54 2.27, Cl51 2.28, Cl46 2.29, Cl43 2.32, Cl45 2.65"}, "moments_muB": {"cell": 29.0, "sizes on the other Cu": "0.57 to 0.59"}, "gap_eV": {"r²SCAN+rVV10": 0.5, "HSE06-D3(BJ)": 2.05}, "dipole_e_Å": 0.07, "positions_Å": "Cu6 9.26 7.32 13.03; Cu10 7.19 4.78 13.03; Cu18 7.91 10.75 12.78; Cu24 3.55 5.42 12.78; Cl45 7.45 8.87 11.88; Cl53 5.30 6.25 11.88"}, {"state": "CuCl₂(TMEDA)", "formula": "CuC₆H₁₆N₂Cl₂", "other_starts_relaxed_by_dft_lie_higher_by_eV": [0.0], "bonded_neighbours_Å": {"Cu1": "N9 2.10, N4 2.10, Cl2 2.19, Cl3 2.19"}, "bader_charges_e": {"Cu1": 0.95, "Cl2": -0.62, "Cl3": -0.62, "N4": -1.03, "N9": -1.03}, "moments_muB": {"molecule": 1.0, "Cu1": 0.55, "Cl2": 0.14, "Cl3": 0.14}, "homo_lumo_gap_eV": {"r²SCAN+rVV10": 1.46, "HSE06-D3(BJ)": 3.15}, "positions_Å": "Cu1 9.12 8.09 8.55; Cl2 7.21 7.04 8.70; Cl3 10.33 6.44 7.78; N4 10.48 9.54 7.89; C5 10.43 9.56 6.41; C6 11.86 9.25 8.31; C7 10.02 10.83 8.45; C8 9.57 10.61 9.87; N9 8.52 9.59 9.90; C10 8.41 8.97 11.23; C11 7.21 10.17 9.54; H12 10.76 8.59 6.05; H13 9.41 9.74 6.09; H14 11.08 10.35 6.02; H15 12.54 10.03 7.93; H16 11.93 9.23 9.40; H17 12.14 8.28 7.93; H18 10.82 11.59 8.39; H19 9.19 11.18 7.84; H20 10.40 10.26 10.48; H21 9.22 11.55 10.32; H22 7.64 8.20 11.20; H23 8.16 9.72 11.99; H24 9.36 8.50 11.49; H25 7.26 10.63 8.55; H26 6.93 10.93 10.28; H27 6.47 9.38 9.51"}, {"state": "CuCl₂", "formula": "CuCl₂", "bonded_neighbours_Å": {"Cu1": "Cl2 2.03, Cl3 2.03"}, "bader_charges_e": {"Cu1": 0.87, "Cl3": -0.43}, "moments_muB": {"molecule": 1.0, "Cu1": 0.49, "Cl2": 0.26, "Cl3": 0.26}}]}, "run_times": ["r²SCAN+rVV10 relaxation in our DFT code, with the learned potential PET-MAD choosing the steps, 12 runs (87 to 114 atoms): 189 to 846 s each on 16 vCPUs (AMD EPYC).", "r²SCAN+rVV10 single point in our DFT code, with a search for lower electronic states, 12 runs (87 to 114 atoms): 120 to 522 s each on 16 vCPUs (AMD EPYC, Intel Xeon).", "search for low forms with the learned potential PET-MAD and D3(BJ), 5 runs (87 to 114 atoms): 1,309 to 1,837 s each on 16 vCPUs (AMD EPYC, Intel Xeon).", "search for low forms with the learned potential PET-MAD and D3(BJ) (90 atoms): 885 s on 32 vCPUs (Intel Xeon).", "rev-vdW-DF2 single point in our DFT code, with a search for lower electronic states, 4 runs (87 to 114 atoms): 92 to 1,336 s each on 16 vCPUs (AMD EPYC, Intel Xeon).", "RPBE single point in our DFT code, with a search for lower electronic states, 4 runs (87 to 114 atoms): 75 to 400 s each on 16 vCPUs (AMD EPYC).", "HSE06-D3(BJ) single point in our DFT code, with a search for lower electronic states, 4 runs (87 to 114 atoms): 19 to 50 s each on one H200.", "anneals by molecular dynamics, and relaxations with a learned potential, and not DFT, 3 runs (87 to 114 atoms): 73 to 106 s each on one shared H100.", "search for a molecule's low forms with the learned potential OrbMol-v2, 3 runs (3 to 27 atoms): 11 to 70 s each on 8 vCPUs (AMD EPYC).", "r²SCAN+rVV10 relaxation of a molecule in our DFT code, with the learned potential OrbMol-v2 choosing the steps, 4 runs (3 to 27 atoms): 31 to 255 s each on 16 vCPUs (AMD EPYC).", "r²SCAN+rVV10 single point of a molecule in our DFT code, with a search for lower electronic states, 2 runs (3 to 24 atoms): 62 to 78 s each on 8 vCPUs (AMD EPYC).", "rev-vdW-DF2 single point of a molecule in our DFT code, with a search for lower electronic states, 2 runs (3 to 24 atoms): 32 to 66 s each on 8 vCPUs (AMD EPYC).", "RPBE single point of a molecule in our DFT code, with a search for lower electronic states, 2 runs (3 to 24 atoms): 18 to 74 s each on 8 vCPUs (AMD EPYC).", "HSE06-D3(BJ) single point of a molecule in our DFT code, with a search for lower electronic states, 3 runs (3 to 27 atoms): 14 to 21 s each on one H200.", "ωB97M-V single point of a molecule in our DFT code, with a search for lower electronic states, 3 runs (3 to 27 atoms): 19 to 26 s each on one H200.", "r²SCAN+rVV10 single point of a molecule in our DFT code, with a search for lower electronic states, 2 runs (27 atoms): 119 to 145 s each on 16 vCPUs (AMD EPYC).", "rev-vdW-DF2 single point of a molecule in our DFT code, with a search for lower electronic states (27 atoms): 91 s on 16 vCPUs (AMD EPYC).", "RPBE single point of a molecule in our DFT code, with a search for lower electronic states (27 atoms): 82 s on 16 vCPUs (AMD EPYC).", "r²SCAN+rVV10 single point of the bulk crystal in our DFT code, with a search for lower electronic states (3 atoms): 8 s on 16 vCPUs (AMD EPYC).", "rev-vdW-DF2 single point of the bulk crystal in our DFT code, with a search for lower electronic states (3 atoms): 7 s on 16 vCPUs (AMD EPYC).", "RPBE single point of the bulk crystal in our DFT code, with a search for lower electronic states (3 atoms): 7 s on 16 vCPUs (AMD EPYC).", "HSE06-D3(BJ) single point of the bulk crystal in our DFT code, with a search for lower electronic states (3 atoms): 12 s on one H100."]}